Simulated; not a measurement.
{"formula": "RbI3", "space_group": "Pnma", "property": "electric field gradients and quadrupole couplings", "method": {"name": "r²SCAN+rVV10", "program": "dft", "known_error": "In our tests on 74 crystals, 83 quadrupole couplings of various elements lay typically 10% from the measured ones, and within 25% four times in five, though small ones can be far off."}, "notes": ["The gradients are for atoms at rest. Vzz is the tensor's principal value of largest size. A coupling is the size of eQVzz/h, for the isotope's tabulated quadrupole moment Q (Stone, IAEA, INDC(NDS)-0833, 2021). A site's number counts its element's sites in the structure's order.", "Spin–orbit coupling is left out, which can move the gradients at and beside I. In our tests it moved some heavy elements' by next to nothing, and Bi's in Bi₂Se₃ by over half.", "The remaining notes are on the crystal's structure and ground state.", "The gap of a halide in r²SCAN+rVV10 is typically 25 to 35% too narrow, by our tests.", "With spin–orbit coupling a gap in r²SCAN+rVV10 is usually too narrow, so it needn't be nearer the real one than the gap without."], "structure": {"cell": {"a": 10.742, "b": 6.556, "c": 9.73}, "sites": [["Rb", "4c", 0.1695, 0.25, 0.0272], ["I", "4c", 0.1253, 0.25, 0.5443], ["I", "4c", 0.3428, 0.25, 0.3468], ["I", "4c", 0.4228, 0.25, 0.7625]], "relaxed_in": "r²SCAN+rVV10", "starting_structure": "a calculated one from the Materials Project"}, "values": {"sites": {"Rb": {"Vzz_1e21_V_per_m2": -0.82, "asymmetry": 0.16, "isotope": "87Rb", "quadrupole_coupling_size_MHz": 2.66, "highest_NQR_line_MHz": 1.33}, "I1": {"Vzz_1e21_V_per_m2": 138, "asymmetry": 0.02, "Vzz_axis": "towards a neighbouring I", "isotope": "127I", "quadrupole_coupling_size_MHz": 2290, "highest_NQR_line_MHz": 687}, "I2": {"Vzz_1e21_V_per_m2": 53.8, "asymmetry": 0.06, "Vzz_axis": "towards a neighbouring I", "isotope": "127I", "quadrupole_coupling_size_MHz": 895, "highest_NQR_line_MHz": 268}, "I3": {"Vzz_1e21_V_per_m2": 81.7, "asymmetry": 0.06, "Vzz_axis": "towards a neighbouring I", "isotope": "127I", "quadrupole_coupling_size_MHz": 1360, "highest_NQR_line_MHz": 408}}}, "ground_state": {"method": "r²SCAN+rVV10", "program": "dft", "energy_above_hull_meV_per_atom": 0, "magnetic_order": "none"}, "notes_on_the_results": {"notes": ["By Löwdin's projections, I1's p orbital along the axis of Vzz holds 1.09 electrons, and the two across it 1.96 each on average; I2's p orbital along the axis of Vzz holds 1.56 electrons, and the two across it 1.94 each on average; I3's p orbital along the axis of Vzz holds 1.38 electrons, and the two across it 1.95 each on average. These counts move charge from anions to cations, so they compare only between sites with like neighbours, and to about 0.03 electron. In our tests such counts followed large changes of a gradient, but not always those of about 10%."]}, "run_times": {"this_property": ["r²SCAN+rVV10 single point with electric field gradients (16 atoms, 60 k-points): 17 s on 16 vCPUs (AMD EPYC).", "r²SCAN+rVV10 single point (16 atoms, 60 k-points): 22 s on 16 vCPUs (AMD EPYC).", "Together these used 10 vCPU-minutes."]}}